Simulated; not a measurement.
{"formula": "Ca2P2O7", "space_group": "P2_1/c", "property": "vacancy", "of": {"defect": "P vacancy", "charge": 0}, "method": {"name": "r²SCAN supercell, relaxed in a fixed cell", "program": "dft", "known_error": "In 25 pure metals the vacancy's energy was 0.3 eV from the measured one on average and up to 1.1 eV off, and five vacancies other than O's in compounds with a gap were 0.2 to 1.1 eV too low; no alloy or metallic compound was checked, and of magnetic compounds only two oxides, whose O vacancies were 0.3 and 0.9 eV too high."}, "notes": ["Only the neutral defect was calculated, though in a crystal with a gap a charged one may cost less.", "An element's sites are numbered in the order in which the structure lists them.", "The remaining notes are on the crystal's structure and ground state.", "A real form can lie above another if it is made at high pressure or temperature. DFT can also misrank two forms, as r²SCAN puts rutile above anatase, and hcp Co above bcc.", "The gap in r²SCAN is typically 20 to 30% too narrow, by our tests."], "caution": "The crystal's structure or ground state is in some doubt; see the notes after the results.", "structure": {"cell": {"a": 5.332, "b": 8.487, "c": 13.751, "beta": 112.95}, "sites": [["Ca", "4e", 0.0204, 0.1859, 0.2643], ["Ca", "4e", 0.3514, 0.1123, 0.5904], ["P", "4e", 0.2996, 0.7353, 0.027], ["P", "4e", 0.4062, 0.5119, 0.6807], ["O", "4e", 0.0746, 0.6579, 0.0522], ["O", "4e", 0.2471, 0.7411, 0.911], ["O", "4e", 0.2503, 0.5994, 0.7358], ["O", "4e", 0.2874, 0.0313, 0.7571], ["O", "4e", 0.3104, 0.1567, 0.163], ["O", "4e", 0.3336, 0.5855, 0.5653], ["O", "4e", 0.432, 0.1456, 0.4153]], "relaxed_in": "r²SCAN", "starting_structure": "a calculated one from the Materials Project"}, "values": {"formation_energy_with_its_atom_put_in_its_element_eV": null, "element_as": null, "change_of_net_moment_muB": null}, "ground_state": {"method": "r²SCAN", "program": "dft", "energy_above_hull_meV_per_atom": 6, "magnetic_order": "none"}, "notes_on_the_results": {"notes": ["Its energy isn't settled. One Ca lies 7.8 Å away, about as far as the supercell reaches, yet its bond to one O, which is 5.9 Å from the defect, goes from 2.39 to 2.67 Å. So the distortion may be that of the defect and its copies together, and a lone one's may differ. In a supercell of 88 atoms that repeats every 10.0 Å, the calculation gave 11.54 eV for the vacancy on P2, against black P (space group Cmce; measured enthalpies usually start from red P or else from white P, which lies higher). The cell's net moment changed by 1.00 μB. A lone vacancy's energy in this crystal may be very different, so nothing here counts as a value. A learned potential (PET-OMat) gave DFT its first guess. 20 further starting structures for DFT had a new bond or two between the vacancy's anions, or one anion moved into the empty site. Those gave no clearly lower form.", "The remaining notes are on the crystal's structure and ground state.", "The crystal lies 6 meV per atom above another structure of this formula, in space group P4_1."]}, "run_times": {"this_property": ["The learned potential PET-OMat, relaxations of a supercell with a vacancy (87 atoms, 2 defect positions): 5.9 min on 16 vCPUs (AMD EPYC).", "r²SCAN relaxation in a fixed cell, 49 runs (8 k-points): from 41 s (87 atoms, 7 steps) to 2.8 min (87 atoms, 27 steps) on 16 vCPUs, summing to 70 min.", "r²SCAN single point, 53 runs: from 12 s (44 atoms, 36 k-points) to 89 s (87 atoms, 18 k-points, spin-polarised) on 16 vCPUs, summing to 38 min.", "r²SCAN single point (44 atoms, 16 k-points): 19 s on 4 vCPUs (AMD EPYC).", "Together these used 30 vCPU-hours.", "Its runs, timed or not, include those on the perfect crystal, but not any shared ones behind its element's energy."]}}